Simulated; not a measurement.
{"formula": "LuAu", "space_group": "Pm-3m", "property": "plasma frequency and Fermi velocity", "method": {"name": "r²SCAN", "program": "The DFT code and BoltzTraP2 26.3.1", "known_error": "In our tests on 28 metals, its plasma frequencies missed the measured ones by 13% in the median and were mostly too high, most of all in the magnets Fe and FeSn, at 1.7 and 2.6 times the measured."}, "notes": ["BoltzTraP2 interpolated the bands from 168 irreducible k-points. The sums over the Fermi surface are at 300 K, without spin–orbit coupling. The plasma frequency is Drude's, unscreened. All electrons are taken to have one mean free path λ, which isn't calculated. Correlations that make electrons heavier are left out.", "The remaining notes are on the crystal's structure and ground state.", "A real form can lie above another if it is made at high pressure or temperature. DFT can also misrank two forms, as r²SCAN puts rutile above anatase, and hcp Co above bcc."], "values": {"plasma_frequency_eV": 6.32, "rms_fermi_velocity_1e5_m_per_s": 8.56, "resistivity_times_mean_free_path_1e-16_ohm_m2": 10.9}, "structure": {"cell": {"a": 3.504}, "sites": [["Lu", "1a", 0, 0, 0], ["Au", "1b", 0.5, 0.5, 0.5]], "relaxed_in": "r²SCAN", "starting_structure": "a measured one from the Crystallography Open Database"}, "ground_state": {"method": "r²SCAN", "program": "dft", "energy_above_hull_meV_per_atom": 17, "magnetic_order": "none"}, "notes_on_the_results": {"notes": ["On their own k-mesh, these sums have 0.45 states per eV and atom at the Fermi level.", "The remaining notes are on the crystal's structure and ground state.", "The crystal lies 17 meV per atom above another structure of this formula, one built by analogy with a form of TmAu, in space group Cmcm."]}, "run_times": {"this_property": ["r²SCAN single point with band energies, 3 runs (2 atoms, 11×11×11 k-mesh): from 7 s (bands at 84 k-points) to 10 s (bands at 320 k-points) on 4 vCPUs (AMD EPYC), summing to 25 s.", "BoltzTraP2, band interpolation and Boltzmann transport, 2 runs (2 atoms): 10 s (2 bands, 84 irreducible k-points) and 12 s (3 bands, 168 irreducible k-points) on 4 vCPUs (Intel Xeon).", "Together these used 3.1 vCPU-minutes."]}}